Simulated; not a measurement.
{"material": "amorphous Zr₅₇Ti₂₂Y₂₁ oxide", "nominal_atomic_percent": {"O": 65.46, "Ti": 7.6, "Y": 7.25, "Zr": 19.69}, "how_its_cells_were_made": "The learned potential PET-MAD-S 1.6 cooled 6 melts of about 101 atoms (starting temperature 3700 to 4300 K) at 81 to 95 K/ps, with its pressure corrected to DFT's, to 45% of their starting temperature, and then to 300 K in a few ps. VASP, in r²SCAN+rVV10 without spin, then relaxed each glass's atoms and volume at 0 K. Springs kept the hot anions from pairing. So fast a quench leaves more disorder than a real glass has, and the composition may really crystallise or unmix.", "cell": "Number 2 of 6. One cell's values scatter about the glass's.", "atoms_in_the_cell": {"O": 65, "Ti": 8, "Y": 6, "Zr": 20}, "structure": {"method": "A learned potential's quench, last relaxed in r²SCAN+rVV10 by our DFT code.", "cubic_cell_side_angstrom": 10.66, "positions_angstrom": {"O": [[7.48, 0.11, 10.58], [1.4, 8.91, 4.06], [0.22, 0.48, 3.07], [9.06, 6.9, 6.88], [8.92, 10.2, 4.99], [7.84, 4.15, 7.46], [8.73, 5.08, 2.09], [10.35, 4.72, 6.22], [6.46, 1.94, 4.87], [8.64, 10.11, 2.26], [10.38, 3.03, 1.84], [4.03, 2.27, 3.92], [8.17, 1.11, 7.18], [2.52, 1.29, 8.87], [0.38, 2.43, 7.06], [5.73, 8.56, 10.19], [8.91, 2.41, 4.73], [3.55, 10.42, 4.64], [7.73, 7.48, 1.25], [1.56, 3.29, 10.41], [4.82, 1.04, 7.5], [8.62, 8.62, 9.42], [6.18, 0.28, 2.32], [4.93, 0.65, 10.32], [8.29, 5.04, 4.55], [3.45, 7.89, 4.95], [8.03, 2.05, 2.05], [3.31, 9.23, 7.46], [7.1, 3.22, 10.15], [2.79, 0.16, 2.04], [9.41, 1.72, 10.09], [6.66, 9.44, 7.94], [10.26, 3.96, 8.92], [10.36, 0.16, 8.09], [3.02, 2.48, 6.14], [2.21, 3.96, 7.98], [0.38, 5.44, 0.28], [0.89, 0.57, 0.28], [8.28, 7.85, 3.83], [1.93, 5.69, 5.91], [8.4, 5.84, 9.46], [5.84, 4.61, 4.31], [2.33, 2.81, 2.27], [5.21, 8.47, 2.24], [0.46, 6.31, 8.34], [0.8, 5.2, 2.98], [2.62, 7.67, 1.92], [1.22, 0.29, 5.6], [2.77, 6.36, 9.43], [5.88, 7.33, 4.53], [4.45, 3.27, 9.34], [1.03, 8.29, 6.73], [5.63, 5.6, 1.94], [5.66, 5.99, 9.66], [5.35, 3.96, 6.84], [3.09, 5.03, 1.27], [4.88, 2.77, 1.36], [3.41, 5.47, 3.9], [3.19, 9.07, 10.11], [6.24, 6.84, 7.15], [0.69, 8.59, 10.01], [0.93, 2.96, 4.53], [0.04, 8.46, 1.79], [6.08, 9.98, 4.83], [10.63, 7.07, 4.5]], "Ti": [[2.18, 9.4, 5.7], [1.44, 3.76, 6.12], [4.84, 8.82, 3.99], [1.44, 5.04, 9.33], [1.47, 4.25, 1.47], [3.56, 2.49, 7.95], [9.29, 5.19, 7.88], [0.2, 6.62, 6.22]], "Y": [[9.04, 3.96, 0.21], [4.31, 6.84, 0.61], [7.41, 8.32, 5.82], [3.12, 1.73, 0.43], [4.56, 5.93, 5.72], [9.75, 7.3, 0.16]], "Zr": [[4.72, 1.19, 5.45], [6.96, 7.46, 8.93], [7.61, 0.72, 3.7], [4.37, 4.09, 2.81], [9.91, 1.05, 6.15], [7.26, 6.19, 3.0], [1.8, 9.34, 1.0], [6.4, 1.74, 0.72], [6.84, 9.27, 1.2], [8.44, 10.61, 8.79], [2.12, 1.24, 3.68], [9.88, 1.03, 1.41], [7.17, 3.69, 5.57], [4.74, 10.0, 8.83], [9.85, 4.06, 3.64], [1.95, 6.85, 3.63], [1.94, 8.06, 8.64], [9.99, 8.99, 3.58], [0.51, 1.91, 9.04], [6.08, 4.29, 8.77]]}}, "density": {"method": "The volume that VASP's r²SCAN+rVV10 gave after the learned potential's quench.", "known_error": "It was 4% from the measured density (root mean square) in 45 oxide glasses and dense films.", "g_per_cm3": 5.18}, "thermal_conductivity": {"method": "Calculated by the harmonic theory of Allen and Feldman, in r²SCAN+rVV10 without spin, by our plane-wave PAW DFT code. That relaxed the cell's atoms again at its volume, to 0.003 eV/Å, and found its force constants by perturbation theory, at 500 eV and Γ. They were interpolated to 4×4×4 wavevectors, with the long-ranged forces of the Born charges. A mode's diffusivity sums its couplings to the others by the heat flux, and we gave that sum's delta function a Gaussian's standard deviation of 1.2 meV, which is four spacings of the lower half of the modes. The modes have Bose–Einstein statistics, and the structure is frozen at every temperature. Anharmonicity, the long free paths of sound waves, any electrons' heat and a film's interfaces are left out.", "known_error": "It usually reads low, and it failed its check on films. For about 55 bulk oxide glasses at room temperature, it gave a median 0.8 of the measured value, and 0.65 to 1.1 for eight in ten. About a quarter of those were measured as diffusivities, which we multiplied by our own heat capacities. For 19 oxide and nitride films the median was 0.8 too, but that range was 0.5 to 1.6, and it predicted the changes between one laboratory's films no better than assuming none. In–Zn and In–Ga–Zn oxides read 0.45 to 0.75, and no oxide of Hf or Zr could be checked. Other temperatures are nearly unchecked, and the cold values can be much lower still, as Si₃N₄'s was at 100 K.", "at_300_k_w_per_m_k": 1.04, "along_x_y_and_z_at_300_k_w_per_m_k": [1.06, 0.986, 1.06], "by_temperature_w_per_m_k": {"100 K": 0.495, "150 K": 0.707, "200 K": 0.858, "250 K": 0.963, "300 K": 1.04, "400 K": 1.13, "500 K": 1.18, "600 K": 1.2}}, "dielectric_response": {"method": "Perturbation theory in r²SCAN+rVV10 by our DFT code, on a shifted 2×2×2 mesh, with the ions' part from the harmonic modes at Γ. One soft mode can dominate that part in a cell.", "known_error": "These weren't themselves checked against measurements. In 356 oxide cells both constants were a median 2% above those of a method in VASP, whose static constant erred by about 25% against measured oxides. That one was 1.6 to 1.8 times too high for five of nine films with much La or Zr, and only 0.4 to 0.6 of the four highest measured constants, those of Nb₂O₅, SrTa₂O₆, LaLuO₃ and a bismuth borate.", "electronic_dielectric_constant": 4.8, "static_dielectric_constant": 25.2, "mean_born_charges_e": {"O": -2.58, "Ti": 4.89, "Y": 4.03, "Zr": 5.23}}, "run_times": ["r²SCAN+rVV10 relaxation, perturbation theory with a field and Allen–Feldman sums in our DFT code (99 atoms): 540 s on 16 vCPUs (AMD EPYC)."]}